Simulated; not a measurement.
{"formula": "CeRhSb", "space_group": "Pnma", "property": "Bader charges", "method": {"name": "r²SCAN, with Bader's analysis of the density", "program": "our DFT code", "known_error": "In our tests on over 100 crystals, our DFT code's and VASP's mean charges of an element differed by 0.01 e in the median, and by about 0.3 e at most, in perchlorates, where our DFT code's match a calculation with all the electrons."}, "notes": ["A Bader charge is not an oxidation state: in a salt it's usually smaller, and in an alloy it also counts how the atoms share the space.", "Our own script averages the atoms' charges, and gives any maximum of the density on a bond between two like atoms of a non-metal or metalloid to those atoms.", "Electrons between the atoms, as in an electride, count as an atom's unless the density has a maximum there.", "The values leave out spin–orbit coupling.", "The remaining notes are on the crystal's structure and ground state.", "r²SCAN leaves the 4f electron of trivalent Ce at the Fermi level, which can make an insulator a metal. A partly filled 4f shell has several states in r²SCAN, and a calculation can end in one that is up to 0.1 eV per atom above the lowest.", "r²SCAN can give a metal moments that are too large, or that the real one lacks, and can choose the wrong order."], "caution": "The crystal's structure or ground state is in some doubt; see the notes after the results.", "values": {"mean_charges_e": {"Ce": 1.47, "Rh": -0.99, "Sb": -0.47}, "mean_basin_volumes_Å3": {"Ce": 20.8, "Rh": 22.2, "Sb": 24.7}}, "structure": {"cell": {"a": 7.437, "b": 4.66, "c": 7.811}, "sites": [["Ce", "4c", 0.0155, 0.25, 0.1998], ["Rh", "4c", 0.2967, 0.25, 0.92], ["Sb", "4c", 0.1854, 0.25, 0.5906]], "relaxed_in": "r²SCAN", "starting_structure": "a measured one from the Crystallography Open Database"}, "ground_state": {"method": "r²SCAN", "program": "our DFT code", "energy_above_hull_meV_per_atom": 0, "magnetic_order": "antiferromagnetic"}, "notes_on_the_results": {"notes": ["The remaining notes are on the crystal's structure and ground state.", "A further run with spin–orbit coupling ended with markedly other moments than the ground state's, which may or may not be the coupling's doing."]}, "run_times": {"this_property": ["Our DFT code, r²SCAN single point with Bader charges (24 atoms, 192 k-points, spin-polarised): 6.7 min on 16 vCPUs (AMD EPYC)."]}}